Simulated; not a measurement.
{"formula": "Sr2Al2SiO7", "space_group": "P2_1", "property": "band gap under pressure", "method": {"name": "r²SCAN, from cells of slightly less and more volume with the shape and atoms relaxed, at 0 K", "program": "dft", "known_error": "In our tests of r²SCAN on nine mostly stiff crystals without moments, the gap's dE/d ln V was on average 1.0 eV from the measured one and its dE/dP 7 meV per GPa, though a soft crystal's error per GPa can be many times that."}, "notes": ["The remaining notes are on the crystal's structure and ground state.", "The gap in r²SCAN is typically 20 to 30% too narrow, by our tests."], "values": {"gap_slope_with_pressure_meV_per_GPa": 40.9, "gap_slope_with_log_volume_eV": -4.29, "least_direct_gap_slope_with_log_volume_eV": -3.97, "hydrostatic_bulk_modulus_GPa": 105}, "structure": {"cell": {"a": 5.268, "b": 7.836, "c": 7.846, "beta": 89.62}, "sites": [["Sr", "2a", 0.0042, 0, 0.0976], ["Sr", "2a", 0.0164, 0.6779, 0.4224], ["Al", "2a", 0.4669, 0.4763, 0.6074], ["Al", "2a", 0.499, 0.3344, 0.2466], ["Si", "2a", 0.4571, 0.1924, 0.8915], ["O", "2a", 0.2077, 0.9774, 0.388], ["O", "2a", 0.2392, 0.6932, 0.1045], ["O", "2a", 0.3141, 0.6655, 0.6788], ["O", "2a", 0.3186, 0.42, 0.4139], ["O", "2a", 0.3196, 0.2529, 0.0718], ["O", "2a", 0.3274, 0.0066, 0.8467], ["O", "2a", 0.3386, 0.3222, 0.7499]], "relaxed_in": "r²SCAN", "starting_structure": "a calculated one from the Materials Project"}, "ground_state": {"method": "r²SCAN", "program": "dft", "energy_above_hull_meV_per_atom": 0, "band_gap_eV": 4.96, "magnetic_order": "none"}, "notes_on_the_results": {"notes": ["With 2% less and more volume (steps of 0.02 in ln V), and the shape and atoms relaxed, the pressure changes by +2.19 and −2.01 GPa, which is a bulk modulus of 105 GPa. Each 1% of volume changes a by 0.43%, b by 0.28% and c by 0.29%, and the angles too.", "The r²SCAN gap changes by +85 meV when squeezed and by −87 meV when stretched, so dE/d ln V is −4.29 eV and dE/dP is 40.9 meV per GPa.", "The least direct gap changes by +78 meV when squeezed and by −81 meV when stretched, so its dE/d ln V is −3.97 eV and its dE/dP is 37.9 meV per GPa."]}, "run_times": {"this_property": ["r²SCAN relaxation in a fixed cell, 7 runs (24 atoms, 126 k-points): from 21 s (1 step) to 54 s (5 steps) on 16 vCPUs (AMD EPYC), summing to 4.5 min.", "r²SCAN single point with band energies, 3 runs (24 atoms, 24 k-points, bands at 57 k-points): 16 to 19 s each on 16 vCPUs (AMD EPYC), summing to 52 s.", "Together these used 86 vCPU-minutes."]}}